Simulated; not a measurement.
{"title": "CH₃F breaking its C–F bond, on bare Ti(0001)", "sort": "an etchant's dissociation", "process": "chemical etching, by neutral molecules or atoms in a vacuum, with no ions, light or solvent", "equation": "the surface + CH₃F(g) → CH₃ (on 3 Ti) + F (on 3 Ti)", "notation": "A star marks an atom that is bound to the rest of the solid, a dot a dangling bond, and (g) one molecule or atom in the gas.", "surface": "bare Ti(0001).", "molecules": ["CH₃F, fluoromethane"], "series": [{"series": "A molecule breaks one of its bonds on a bare surface (the surface: bare Ti(0001))", "what_changes": "the etchant", "here": "CH₃F"}, {"series": "A molecule breaks one of its bonds on a bare surface (the etchant: CH₃F)", "what_changes": "the surface and its site", "here": "bare Ti(0001)"}], "method": {"slab": "The slab was cut from the bulk crystal, with 4 atomic layers. The lowest 2 are held at the bulk's places. For this record DFT relaxed all but the 32 held atoms of the slab's 64 (Ti₆₄), in a periodic cell of 11.71 by 11.71 Å at 120° (1.19 nm²) that is 27.5 Å high.", "dft": "Plane-wave PAW DFT, with a cutoff of 570 eV (around which the plane waves fade out), a 3×3 mesh of k-points centred on Γ, Gaussian smearing of 0.2 eV and a dipole correction. Each gas is one molecule in a box, at the same cutoff. Structures were converged on r²SCAN+rVV10's own forces, to 0.03 eV/Å unless a doubt says otherwise, by our optimiser, in which a learned potential only chooses the next point. Each energy is then a single point with a search for lower electronic states, magnetic ones included. That search keeps the metal's magnetic order.", "search": "Paths were searched with the potential PET-MAD (PET-MAD-S 1.6, learned from r²SCAN without spin), with D3(BJ) added. From 2 choices of reacting atoms it relaxed 112 poses with the bonds half made, tried to climb from 16 of them to saddles, and drove the bonds from 10 other starts, and found 10 paths, repeats included. The choices were of these sorts: with only F drawn to Ti; with F drawn to Ti and C to Ti. 4 of the lowest paths were then tried in DFT. The record gives one that runs downhill from the gas if there is one, and otherwise the lowest, preferring those without side reactions. Each saddle has a negative curvature in DFT, and was followed down on both sides. A lower path, or another reaction altogether, may exist. Any barrier between the gas and the path's start wasn't searched for in DFT. Beside those counts, a second search from 40 new starts, with another learned potential, offered DFT no further path. The lowest product was sought from poses of the whole gas, and then by 343 relaxations in another learned potential, with the fragments set down at random sites or as in like cases' products. DFT relaxed 4 of the forms that those searches gave. The times that are listed leave out those searches' runs on the potentials.", "zero_point_terms": "They are harmonic, from the vibrations of 7 atoms at and around the reacting bonds, with all the others held.", "warnings": "The optimiser's points go through the program's interface for dynamics, which can warn of a trajectory's energy whenever the search jumps to an unrelated structure. A real change of electronic state at a given structure shows against its single point, and is then listed as a doubt."}, "known_errors": ["This sort of step hasn't been checked against measurements. Where 17 saddles from the same search were set against experiments, mostly for small molecules on silicon and metals, r²SCAN+rVV10's energy from the gas was off by 0.38 eV on average (70% of their mean size), and too low in 16. In a related check of 14 measured bonds of H, O, Cl and I atoms to metals, r²SCAN+rVV10 overbound by a mean 12% (28% in the four with a halogen), where RPBE erred by 5%.", "In a random 44 steps with a whole barrier, a harder search from another seed moved that by a mean 0.04 eV (3%), and lowered no highest saddle by over 0.05 eV, but in two it found only a barrier 0.3 or 0.5 eV (5 or 48%) higher. Of eight with a partial or stray path, it lowered one by 1.05 eV (75% of those barriers' mean). Of 11 with no barrier, it gave a saddle in one. ", "Energies are electronic ones, extrapolated to no smearing, with no zero-point, thermal or entropy terms and no spin–orbit coupling. They hold for this slab and coverage, and the slab's size wasn't varied for this case."], "doubts": ["Some of these results are doubtful; see the notes after them."], "reacting_bonds": {"mechanism_searched": "One C–F bond parts. The halves were drawn towards open atoms of the surface, but are free to end anywhere, or to part further.", "site_and_mechanism": "with F drawn to Ti and C to Ti", "bonds_to_break": ["F69–C65"], "pairs_that_the_search_drew_together": ["Ti49–F69", "Ti50–C65"]}, "outcome": "One saddle was found on the path. The lowest product found with no other bond of the gas parted is another form of CH₃ (on 3 Ti) + F (on 3 Ti).", "values": [{"quantity": "barrier", "definition": "The energy of the saddle less that of the adsorbed complex. The path itself starts 0.24 eV above the latter, and no barrier between those two was calculated.", "eV": {"r²SCAN+rVV10": 0.35, "rev-vdW-DF2": 0.25, "RPBE": 0.44}, "agreement": "The slab's 2 methods with dispersion span 0.10 eV, or 29% of r²SCAN+rVV10's value.", "zero_point_term_to_add_eV": {"r²SCAN+rVV10": -0.08}}, {"quantity": "saddle's energy from the gas", "definition": "The energy of the saddle less that of the reactants apart. It's negative where the saddle lies below the gas's level.", "eV": {"r²SCAN+rVV10": -0.06, "rev-vdW-DF2": -0.21, "RPBE": 0.43}, "agreement": "The slab's 2 methods with dispersion agree on the sign, and span 0.15 eV. RPBE, without dispersion, has the opposite sign to r²SCAN+rVV10.", "zero_point_term_to_add_eV": {"r²SCAN+rVV10": -0.05}}, {"quantity": "reverse barrier", "definition": "The energy of the saddle less that of the path's end.", "eV": {"r²SCAN+rVV10": 4.4, "rev-vdW-DF2": 4.02, "RPBE": 3.85}, "agreement": "The slab's 2 methods with dispersion span 0.38 eV, or 9% of r²SCAN+rVV10's value.", "zero_point_term_to_add_eV": {"r²SCAN+rVV10": 0.03}}, {"quantity": "adsorption energy", "definition": "The energy of the adsorbed complex less that of the reactants apart. It's negative where the gas binds, before it reacts. Only places near the reacting sites were searched.", "eV": {"r²SCAN+rVV10": -0.41, "rev-vdW-DF2": -0.46, "RPBE": 0.0}, "zero_point_term_to_add_eV": {"r²SCAN+rVV10": 0.03}}, {"quantity": "reaction energy", "definition": "The energy of the path's end less that of the reactants apart. It's negative where the step releases energy. The product is the minimum in which this path ends, and may not be the lowest.", "eV": {"r²SCAN+rVV10": -4.46, "rev-vdW-DF2": -4.23, "RPBE": -3.41}, "zero_point_term_to_add_eV": {"r²SCAN+rVV10": -0.08}}, {"quantity": "reaction energy to the lowest product found", "definition": "The energy of the same bond's splitting, to the lowest product of a separate search over sites and conformers, which a learned potential proposed and DFT relaxed. No path to that product was calculated. This case's series take this value. In it C65 is bonded to H68, H66, H67, Ti62, Ti61 and Ti50; F69 is bonded to Ti49, Ti52 and Ti53.", "eV": {"r²SCAN+rVV10": -4.68, "rev-vdW-DF2": -4.54, "RPBE": -3.68}}], "rate_constants": {"about": "log₁₀ of rates in s⁻¹ over one saddle at one site, by harmonic transition-state theory. Each takes its method's energies, and r²SCAN+rVV10's quantum vibrations of the atoms that the zero-point terms cover, with those under 50 cm⁻¹ raised to that. The spread is that of the methods with dispersion. It isn't the whole error, since tunnelling, other paths, anharmonic motion and the other atoms' entropy are left out. None is given where a barrier is too low for the theory, or from a molecule that the method binds by under 3kT. They haven't been checked against measurements, and aren't rates of growth or etching.", "tables": [{"of": "From the gas over the saddle. It's for a free site and an ideal gas at 1 Torr, and holds while adsorbed molecules mostly desorb again. None is given where they would mostly fill the site.", "rates": [{"celsius": 25, "log10_per_second": {"r²SCAN+rVV10": 4.1, "rev-vdW-DF2": null, "RPBE": -4.2}}, {"celsius": 250, "log10_per_second": {"r²SCAN+rVV10": 3.8, "rev-vdW-DF2": null, "RPBE": -1.0}}, {"celsius": 600, "log10_per_second": {"r²SCAN+rVV10": 3.9, "rev-vdW-DF2": 4.7, "RPBE": 1.0}, "spread_in_decades": 0.8}]}, {"of": "From the adsorbed complex over the saddle. The molecule can desorb instead, so this doesn't rank gases by how readily they react.", "rates": [{"celsius": 25, "log10_per_second": {"r²SCAN+rVV10": 8.0, "rev-vdW-DF2": 9.6, "RPBE": null}, "spread_in_decades": 1.6}, {"celsius": 250, "log10_per_second": {"r²SCAN+rVV10": 10.2, "rev-vdW-DF2": 11.1, "RPBE": null}, "spread_in_decades": 0.9}, {"celsius": 600, "log10_per_second": {"r²SCAN+rVV10": 11.4, "rev-vdW-DF2": 11.9, "RPBE": null}, "spread_in_decades": 0.5}]}, {"of": "Backwards from the path's end over the saddle.", "rates": [{"celsius": 25, "log10_per_second": {"r²SCAN+rVV10": -61.0, "rev-vdW-DF2": -54.5, "RPBE": -51.6}, "spread_in_decades": 6.5}, {"celsius": 250, "log10_per_second": {"r²SCAN+rVV10": -28.4, "rev-vdW-DF2": -24.7, "RPBE": -23.0}, "spread_in_decades": 3.7}, {"celsius": 600, "log10_per_second": {"r²SCAN+rVV10": -11.1, "rev-vdW-DF2": -8.9, "RPBE": -7.9}, "spread_in_decades": 2.2}]}]}, "notes": ["rev-vdW-DF2's values are less sure, since the program warned of the surface before the step, the saddle, the path's end and the adsorbed complex (unconfirmed state).", "In rev-vdW-DF2 the atoms' moments differ much from r²SCAN+rVV10's in the surface before the step, the saddle, the path's end and the adsorbed complex.", "In RPBE the atoms' moments differ much from r²SCAN+rVV10's in the surface before the step, the saddle, the path's end and the adsorbed complex."], "states": {"about": "All of these are r²SCAN+rVV10's, unless a key names another method. An atom's number is its place in the cell, and a bonded neighbour is any atom within about 1.3 times the sum of the covalent radii, which at a saddle can be a mere contact. Energies count from the surface before the step, with any arriving gas far away. An imaginary wavenumber is from DFT's curvature along a direction that the optimiser's model gave, so its size is a lower limit. Stiff vibrations are the harmonic ones above 1300 cm⁻¹, of the atoms around the reacting bonds alone. Bader's charges are left out where their basins were doubtful, and on a slab with covalent bonds between like atoms, where their signs can mislead. Löwdin's are on another scale, and are too positive by the electrons that their orbitals miss, as their mean shows. Atoms' moments are Hirshfeld's. Where a molecule has no bound empty level, its LUMO is a state of its box. A d band's centre is taken from 10 eV below the Fermi level to 5 eV above. The dipole is the whole cell's, and is positive where its positive end is on top.", "in_order": [{"state": "the surface before the step", "is": "a minimum", "bonded_neighbours_Å": {"Ti49": "9 Ti at 2.77 to 2.93", "Ti50": "9 Ti at 2.77 to 2.93"}, "loewdin_charges_e": {"Ti49": 0.2, "Ti50": 0.2, "mean of all atoms": 0.18}, "moments_muB": {"cell": 0.58, "Ti49": -1.5, "Ti50": -1.5}, "work_function_eV": 4.06, "d_band_centres_from_the_fermi_level_eV": {"Ti49": 1.01, "Ti50": 1.01}, "cell's_moment_by_method_muB": {"r²SCAN+rVV10": 0.6, "rev-vdW-DF2": 13.9, "RPBE": 1.9}, "dipole_e_Å": 0.01}, {"state": "the arriving gas", "is": "a molecule of CH₃F", "lengths_Å": {"F69–C65": 1.39}, "stiff_vibrations_per_cm": [1481, 1491, 1491, 3025, 3110, 3112], "bonded_neighbours_Å": {"C65": "H67 1.09, H68 1.09, H66 1.09, F69 1.39", "F69": "C65 1.39"}, "bader_charges_e": {"C65": 0.62, "F69": -0.67}, "loewdin_charges_e": {"C65": -0.08, "F69": -0.31, "mean of all atoms": 0.05}, "homo_lumo_gap_eV": {"r²SCAN+rVV10": 8.36}}, {"state": "the adsorbed complex", "is": "a minimum off the path, the lowest that was found with the gas whole, which may lie at another site", "energy_eV": -0.41, "lengths_Å": {"F69–C65": 1.43, "F69–Ti49": 2.25, "C65–Ti49": 3.35}, "stiff_vibrations_per_cm": [1456, 1469, 1475, 3042, 3142, 3162], "bonded_neighbours_Å": {"Ti49": "F69 2.25, 9 Ti at 2.88 to 2.94", "C65": "H68 1.09, H67 1.09, H66 1.09, F69 1.43", "F69": "C65 1.43, Ti49 2.25"}, "loewdin_charges_e": {"Ti49": 0.34, "C65": -0.11, "F69": -0.29, "mean of all atoms": 0.17}, "moments_muB": {"cell": 0.69, "Ti49": -1.28, "C65": -0.04, "F69": -0.07}, "work_function_eV": 3.4, "dipole_e_Å": 0.44}, {"state": "the path's start", "is": "a minimum", "energy_eV": -0.17, "lengths_Å": {"F69–C65": 1.46, "Ti49–F69": 2.5, "Ti50–C65": 3.7}, "other_bonds_since_the_reactants": "Ti50–F69 and Ti61–F69 formed"}, {"state": "the saddle", "is": "a saddle", "energy_eV": -0.06, "lengths_Å": {"F69–C65": 1.64, "Ti49–F69": 2.33, "Ti50–C65": 3.62}, "imaginary_wavenumber_per_cm": 810, "stiff_vibrations_per_cm": [1431, 1434, 3086, 3247, 3248], "bonded_neighbours_Å": {"Ti49": "F69 2.33, 9 Ti at 2.79 to 2.99", "Ti50": "F69 2.32, 9 Ti at 2.79 to 2.99", "C65": "H68 1.08, H66 1.08, H67 1.08, F69 1.64", "F69": "C65 1.64, Ti50 2.32, Ti49 2.33, Ti61 2.34"}, "loewdin_charges_e": {"Ti49": 0.25, "Ti50": 0.26, "C65": -0.21, "F69": -0.37, "mean of all atoms": 0.17}, "moments_muB": {"cell": 1.17, "Ti49": -1.32, "Ti50": -1.31, "C65": -0.16, "F69": -0.11}, "work_function_eV": 3.33, "dipole_e_Å": 0.49, "other_bonds_since_the_reactants": "Ti61–F69 formed"}, {"state": "the path's end", "is": "a minimum", "energy_eV": -4.46, "lengths_Å": {"F69–C65": 3.46, "Ti49–F69": 2.1, "Ti50–C65": 4.8}, "stiff_vibrations_per_cm": [1373, 1380, 2856, 2898, 2944], "bonded_neighbours_Å": {"Ti49": "F69 2.10, 9 Ti at 2.80 to 2.98", "Ti50": "F69 2.10, 9 Ti at 2.80 to 2.98", "C65": "H67 1.11, H68 1.11, H66 1.11, Ti60 2.37, Ti57 2.37, Ti61 2.40", "F69": "Ti49 2.10, Ti50 2.10, Ti61 2.12"}, "loewdin_charges_e": {"Ti49": 0.34, "Ti50": 0.34, "C65": -0.91, "F69": -0.51, "mean of all atoms": 0.16}, "moments_muB": {"cell": 2.47, "Ti49": -1.13, "Ti50": -1.13, "C65": -0.09, "F69": -0.09}, "work_function_eV": 3.86, "dipole_e_Å": 0.14, "other_bonds_since_the_reactants": "Ti50–F69, Ti57–C65, Ti60–C65, Ti61–C65 and Ti61–F69 formed"}]}, "structures": {"about": "Positions in Å of the reacting groups and the atoms that hold them, with the vacuum along +z. The minima and saddles are r²SCAN+rVV10's. The slab is periodic in its plane, so two bonded atoms may be printed a cell apart.", "the path's start": "Ti49 1.52 0.81 13.00; Ti50 0.00 3.44 12.99; Ti57 -4.40 0.85 12.97; Ti60 -2.93 -1.70 12.97; Ti61 -1.52 0.81 13.00; C65 -0.01 1.67 16.24; H66 -0.94 2.15 16.53; H67 0.87 2.23 16.54; H68 0.03 0.62 16.52; F69 0.00 1.68 14.78", "the saddle": "Ti49 1.50 0.83 13.00; Ti50 0.00 3.41 13.00; Ti57 -4.39 0.85 12.97; Ti60 -2.93 -1.69 12.97; Ti61 -1.49 0.83 13.00; C65 0.02 1.73 16.21; H66 -0.91 2.24 16.42; H67 0.93 2.30 16.40; H68 0.06 0.68 16.44; F69 0.01 1.70 14.57", "the path's end": "Ti49 1.41 0.86 13.02; Ti50 -0.02 3.33 13.02; Ti57 -4.36 0.83 13.03; Ti60 -2.92 -1.65 13.03; Ti61 -1.48 0.84 13.08; C65 -2.97 -0.03 14.75; H66 -3.85 0.47 15.20; H67 -2.12 0.46 15.26; H68 -2.99 -1.04 15.21; F69 0.00 1.69 14.34"}, "notes_on_the_results": {"doubts": ["This slab's lowest state is magnetic in r²SCAN+rVV10, and more weakly so in RPBE, which wasn't checked against a measurement.", "The program warned of the lowest product in rev-vdW-DF2 (unconfirmed state)."]}, "run_times": ["search for the step's paths with the learned potential PET-MAD and D3(BJ) (69 atoms): 1,682 s on 16 vCPUs (AMD EPYC).", "starts for a second search with the learned potential PET-MAD and D3(BJ) (69 atoms): 245 s on 8 vCPUs (AMD EPYC).", "searches for saddles and their ends with a learned potential, and not DFT (69 atoms): 182 s on one shared H100.", "r²SCAN+rVV10 relaxation, with the learned potential PET-MAD choosing the steps, 7 runs (64 to 69 atoms): 450 to 930 s each on 32 vCPUs (AMD EPYC 9755, Intel Xeon, Intel Xeon 6975P-C).", "r²SCAN+rVV10 single point, with a search for lower electronic states, 10 runs (64 to 69 atoms): 398 to 881 s each on 32 vCPUs (AMD EPYC, AMD EPYC 9755, Intel Xeon, Intel Xeon 6975P-C).", "r²SCAN+rVV10 relaxation of a molecule in the DFT code, with the learned potential PET-MAD choosing the steps (5 atoms): 12 s on 8 vCPUs (AMD EPYC).", "r²SCAN+rVV10 single point of a molecule in the DFT code, with a search for lower electronic states (5 atoms): 22 s on 8 vCPUs (AMD EPYC).", "r²SCAN+rVV10 search for saddles and their ends in the DFT code, with the learned potential PET-MAD choosing the steps (69 atoms): 10,855 s on 32 vCPUs (Intel Xeon).", "rev-vdW-DF2 single point, with a search for lower electronic states, 2 runs (64 to 69 atoms): 716 to 1,392 s each on 32 vCPUs (AMD EPYC, AMD EPYC 9755).", "RPBE single point, with a search for lower electronic states, 2 runs (64 to 69 atoms): 313 to 390 s each on 32 vCPUs (Intel Xeon, Intel Xeon 6975P-C).", "rev-vdW-DF2 single point of a molecule in the DFT code, with a search for lower electronic states (5 atoms): 15 s on 8 vCPUs (AMD EPYC).", "RPBE single point of a molecule in the DFT code, with a search for lower electronic states (5 atoms): 9 s on 8 vCPUs (AMD EPYC).", "rev-vdW-DF2 single points on 3 structures in the DFT code, with a search for lower electronic states (69 atoms): 2,587 s on 32 vCPUs (Intel Xeon).", "RPBE single points on 3 structures in the DFT code, with a search for lower electronic states (69 atoms): 1,654 s on 32 vCPUs (Intel Xeon).", "r²SCAN+rVV10 force constants by finite differences in the DFT code, 4 runs (64 to 69 atoms): 1,303 to 3,496 s each on 32 vCPUs (AMD EPYC, Intel Xeon).", "r²SCAN+rVV10 force constants by finite differences in the DFT code (5 atoms): 70 s on 8 vCPUs (AMD EPYC)."]}